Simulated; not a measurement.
{"formula": "MgCo2Al", "space_group": "P4/mmm", "property": "magnetic ordering temperature, exchange couplings and magnons", "method": {"name": "r²SCAN linear response, with a classical Monte Carlo", "program": "The DFT code and UppASD 6.0.2"}, "notes": ["The spins are turned slightly, with all the electrons free to relax, and the energy is mapped on E = −Σ J e·e over pairs of unit vectors, so a positive J favours parallel spins.", "The Curie–Weiss temperature is much rougher than an ordering temperature, and can have the wrong sign where couplings compete.", "A coupling's neighbours are the number of such pairs that an atom of its first site has, on average.", "The remaining notes are on the crystal's structure and ground state.", "r²SCAN puts the magnetic metals Cr, Fe and Co too low in energy beside many of their compounds, so one that has been made can seem unstable, most of all where that element is among its competing phases.", "r²SCAN can give a metal moments that are too large, or that the real one lacks, and can choose the wrong order."], "caution": "Some of these results are doubtful; see the notes after them.", "values": {"neel_temperature_K": 667, "mean_field_temperature_K": 916, "curie_weiss_temperature_K": -868, "model_keeps_the_order": true, "magnon_bandwidth_meV": 572, "fastest_magnon_speed_km_per_s": 180, "slowest_magnon_speed_km_per_s": 100, "mean_spins_with_what_they_induce_μB": {"Co": 1.05}, "chief_couplings": [{"pair": "Co–Co", "distance_Å": 2.79, "neighbours": 1, "spins": "parallel", "J_meV": 15.5}, {"pair": "Co–Co", "distance_Å": 2.9, "neighbours": 4, "spins": "opposed", "J_meV": -48.1}, {"pair": "Co–Co", "distance_Å": 3.38, "neighbours": 1, "spins": "parallel", "J_meV": 17.2}, {"pair": "Co–Co", "distance_Å": 4.03, "neighbours": 4, "spins": "opposed", "J_meV": -7.3}, {"pair": "Co–Co", "distance_Å": 4.1, "neighbours": 4, "spins": "parallel", "J_meV": -8.0}, {"pair": "Co–Co", "distance_Å": 5.8, "neighbours": 4, "spins": "parallel", "J_meV": -8.5}]}, "structure": {"cell": {"a": 2.901, "c": 6.17}, "sites": [["Mg", "1a", 0, 0, 0], ["Co", "2h", 0.5, 0.5, 0.2737], ["Al", "1b", 0, 0, 0.5]], "relaxed_in": "r²SCAN", "starting_structure": "a guess, made by putting other elements into a known structure and scaling its cell"}, "ground_state": {"method": "r²SCAN", "program": "dft", "energy_above_hull_meV_per_atom": 168, "magnetic_order": "antiferromagnetic"}, "notes_on_the_results": {"notes": ["The state that began with all its spins parallel has lost its moments, and lies 22 meV per spin above this order in r²SCAN, which is far less than parallel spins do in the model. So its spins don't follow the model, and none of these values can be relied on.", "In this calculation it is a metal.", "All of one atom's couplings add up to: Co +237 meV. In such a sum each counts as positive where it favours this order. The model fades them out between 12 and 24 Å, and each sum is of the faded ones, though the chief couplings are given whole. In the model, parallel spins lie 231 meV per spin above this order, with the structure held.", "In the model this order is stable against every small turn, so no spiral, canting or other order lies lower.", "Moments this small change their size as they turn, which the model leaves out, so the temperatures may be wrong by a factor of two or more.", "The magnons are from linear spin-wave theory without anisotropy. The higher magnons would be broadened by the electrons' spin flips. The model holds these small moments at a fixed size, so its magnons may be far off.", "The response is on a k-mesh of 864 points, with a smearing of 0.1 eV.", "A metal's distant couplings converge slowly. In our test on 142 metals of up to 16 atoms, by the force theorem, a k-mesh 1.5 times as fine, with the couplings faded out by 36 Å, changed the mean-field temperature by a median 1%. It changed those stiffnesses and magnon speeds that we would give as values by a median 3%, and one in ten by over 14%, and it reversed the order's stability against small turns in 9 of the metals."]}, "run_times": {"this_property": ["r²SCAN single point (8 atoms, 150 k-points, spin-polarised, light settings): 5 s on 4 vCPUs (AMD EPYC).", "r²SCAN single point with exchange couplings (8 atoms, 864 k-points, spin-polarised): 13 min on 4 vCPUs (Intel Xeon).", "UppASD, classical Heisenberg Monte Carlo temperature scan with the model's ground state and spin waves (4 spins and 4,468 couplings per cell, supercells of some thousands of spins): 9.0 min on 4 vCPUs (AMD EPYC).", "Together these used 87 vCPU-minutes."]}}